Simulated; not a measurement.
{"series": "Guests making the same hops into vacancies of amorphous Cu₅₀Ta₅₀, in which only the guest changes", "guest": "Sn", "host": "amorphous Cu₅₀Ta₅₀", "what": "One Sn atom on a site of Cu or Ta, hopping into a vacancy of that site's element beside it. A real glass needn't diffuse by vacancies, which can close up, above all when it's warm.", "method": "Plane-wave PAW DFT in our DFT code, in neutral cells at the host's own lattice, with a Gaussian smearing of 0.1 eV and no vibrational terms. r²SCAN relaxed the atoms to about 0.025 eV/Å, and ran climbing-image elastic bands to 0.06, at the one k-point (¼, ¼, ¼) and without the program's default test that a top has only one unstable direction. Its energies are single points with a search for lower electronic states, on a shifted 2×2×2 mesh, with a smooth cutoff centred on 510 eV, and are extrapolated to no smearing. PBEsol and RPBE have the same structures, scaled to the host's volume in that functional, with no relaxation or search of their own, so a very low barrier can come out negative. They start from r²SCAN's state, or for a foreign guest from V to Ni afresh, with a moment on it.", "search": "The learned potential PET-MAD-S 1.6 tried 24 random vacancies, each with up to three of its nearest like atoms. 12 stayed open at both ends of a hop with a barrier, and each took its easiest such hop. r²SCAN ran 10 of them for the host's own atom, and these are among those that it confirmed. So they aren't a fair sample of all its sites, and probably favour that atom over a guest. A guest starts from that atom's band. The potential also relaxed three bowed paths for it, and r²SCAN ran the lowest that went another way, if that was about as low. Other neighbours' hops, and the vacancy's way back round the guest, weren't tried.", "definitions": "The substitution energy is that of exchanging a host atom for the guest, with both elements as reservoirs. It and the binding count from any lower state to which the host relaxed once its atom was put back (host_settled_by_eV). A vacancy's formation energy is against its own element too. The binding is positive where the guest makes the vacancy cheaper to form. The barrier is the path's top over its start. The activation over the host's own atom is the guest's barrier, less that atom's on the same hop and less the binding. An element's reference is its crystal, relaxed in each functional: white (β) Sn; face-centred cubic Cu; body-centred cubic Ta. A rate is (kT/h) exp(−barrier/kT), with that prefactor assumed, for a guest that is already at the start. It ignores the hop back, and so is no rate of diffusion. Neighbours lie within 0.45 Å of the sum of the two covalent radii. Charges and volumes are Bader's, and are null where the program warned of unstable basins at or beside the guest, and for Be, whose charges proved erratic. Moments are Hirshfeld's, and in a host that is otherwise no magnet a small one on the cell alone may be an artefact. atoms_near lists those within 3.6 Å of the guest, by their x, y and z from it in Å. band is at the one k-point, and gives each image's distance of the guest from its start in Å, and its energy in eV. Of the other bands, an unfinished one was usually stopped as too high, so its top is no saddle, and one to no well ends under 0.05 eV below its top. band's_warnings are the program's own codes. estimated_change_at_a_relaxed_volume_eV comes from the pressures and the bulk modulus, and isn't included in any value.", "lab_check": "This missed its check. In 14 cases in glasses of metals alone, changes between guests in the main method's mean activation over the host's own atom were set against those in measured activation energies of diffusion (Hahn et al., 1987; Dörner and Mehrer, 1991; Sharma et al., 1994; Faupel et al., 2003). They were off by a mean of 0.28 eV, or 99% of their measured size, and 3 of the 6 over 0.3 eV had the right sign. No barrier, binding, substitution energy or vacancy's energy was checked by itself.", "known_errors": "Sites differ, and one guest's barriers in one host scatter by a median 60% of their mean. A missed path leaves a barrier too high. Twice as many bowed paths from another seed moved 48 barriers by a mean of 0.000 eV (0.0% of their mean size). Going from the one k-point to the mesh moved 1309 barriers of voids and vacancies by a mean of 0.05 eV (5% of their mean size), and a 3×3×3 mesh then moved 16 voids' barriers by a mean of 0.02 eV (1% of their mean size). VASP's r²SCAN, on the same structures, differed from 23 barriers by a mean of 0.005 eV (0.5% of their mean size). The test of a top's order left 13 voids' barriers unchanged, 12 of them in metallic glasses. Three more, in trial cells of nitrides, gave no comparison, as the repeat found a lower start. No larger cell was tried.", "the_host": {"cells": "3 periodic cells with no surface, chosen from four or five for a low energy and no strong Bragg peak, though so small a cell can be partly ordered or demixed. Learned potentials quenched them from the melt (NEP89, under 1 GPa, at about 2 K/ps; PET-MAD-S 1.6 at about 50 K/ps). The learned PET-MAD-S 1.6 annealed each briefly and kept whichever of 550 or more local disturbances, swaps of unlike atoms among them, lowered it, and r²SCAN relaxed it to about zero stress. Such a glass can still settle further, and a deposited film can be more porous, less pure or crystalline.", "atoms_in_a_cell": {"Cu": 50, "Ta": 50}, "in_r²SCAN_without_spin": {"density_g_cm3": 13.54, "one_cell's_rough_bulk_modulus_GPa": 190, "states_at_the_Fermi_level_per_eV_and_atom": 0.66}}, "over_the_hops": {"on_Cu_sites": {"substitution_energy_eV": {"count": 2, "mean": {"r²SCAN": 0.19, "PBEsol": 0.24, "RPBE": 0.31}, "r²SCAN's_range": [0.0, 0.39], "r²SCAN's_standard_error": 0.19, "methods'_agreement_beyond_0.05_eV": {"on_each_member's_sign": {"agree": 1, "disagree": 0, "too_close_to_tell": 1}, "on_each_pair's_order": {"agree": 1, "disagree": 0}}}, "binding_to_the_vacancy_eV": {"count": 1, "mean": {"r²SCAN": 0.07, "PBEsol": 0.04, "RPBE": 0.07}, "methods'_agreement_beyond_0.05_eV": {"on_each_member's_sign": {"agree": 0, "disagree": 0, "too_close_to_tell": 1}}}, "barrier_eV": {"count": 1, "mean": {"r²SCAN": 1.05, "PBEsol": 0.97, "RPBE": 0.95}, "methods'_agreement_beyond_0.05_eV": {"on_each_member's_sign": {"agree": 1, "disagree": 0}}}, "activation_over_the_host's_own_atom_eV": {"count": 1, "mean": {"r²SCAN": -0.15, "PBEsol": -0.16, "RPBE": -0.08}, "methods'_agreement_beyond_0.05_eV": {"on_each_member's_sign": {"agree": 1, "disagree": 0}}}}, "on_Ta_sites": {"substitution_energy_eV": {"count": 2, "mean": {"r²SCAN": 0.07, "PBEsol": 0.09, "RPBE": 0.17}, "r²SCAN's_range": [-0.28, 0.42], "r²SCAN's_standard_error": 0.35, "methods'_agreement_beyond_0.05_eV": {"on_each_member's_sign": {"agree": 2, "disagree": 0}, "on_each_pair's_order": {"agree": 1, "disagree": 0}}}, "binding_to_the_vacancy_eV": {"count": 2, "mean": {"r²SCAN": 0.36, "PBEsol": 0.38, "RPBE": 0.36}, "r²SCAN's_range": [0.18, 0.53], "r²SCAN's_standard_error": 0.18, "methods'_agreement_beyond_0.05_eV": {"on_each_member's_sign": {"agree": 2, "disagree": 0}, "on_each_pair's_order": {"agree": 1, "disagree": 0}}}, "barrier_eV": {"count": 2, "mean": {"r²SCAN": 0.27, "PBEsol": 0.21, "RPBE": 0.24}, "r²SCAN's_range": [0.13, 0.41], "r²SCAN's_standard_error": 0.14, "methods'_agreement_beyond_0.05_eV": {"on_each_member's_sign": {"agree": 2, "disagree": 0}, "on_each_pair's_order": {"agree": 1, "disagree": 0}}}, "activation_over_the_host's_own_atom_eV": {"count": 2, "mean": {"r²SCAN": -0.5, "PBEsol": -0.55, "RPBE": -0.53}, "r²SCAN's_range": [-0.75, -0.26], "r²SCAN's_standard_error": 0.24, "methods'_agreement_beyond_0.05_eV": {"on_each_member's_sign": {"agree": 2, "disagree": 0}, "on_each_pair's_order": {"agree": 1, "disagree": 0}}}}}, "hops": [{"hop": 1, "cell": 1, "between_sites_of": "Cu", "no_barrier": "The guest hardly rests at its start, as its path rises by under 0.05 eV, on the band or in the single points.", "no_binding": "The pair falls from its start with hardly any barrier, so that is no resting place.", "substitution_energy_eV": {"r²SCAN": 0.0, "PBEsol": 0.07, "RPBE": 0.14}, "barrier_of_the_host's_own_atom_eV": {"r²SCAN": 0.41, "PBEsol": 0.36, "RPBE": 0.22}, "vacancy's_formation_energy_with_no_guest_eV": {"r²SCAN": 1.81, "PBEsol": 1.83, "RPBE": 1.63}, "in_r²SCAN": {"with_no_vacancy": {"distance_from_the_site_Å": 0.1, "neighbours": {"Cu": {"count": 5, "shortest_Å": 2.51, "mean_Å": 2.67}, "Ta": {"count": 8, "shortest_Å": 2.82, "mean_Å": 3.03}}, "charge_e": null, "moment_μB": 0.0}, "at_the_start": {"neighbours": {"Cu": {"count": 3, "shortest_Å": 2.63, "mean_Å": 2.72}, "Ta": {"count": 8, "shortest_Å": 2.79, "mean_Å": 3.01}}, "charge_e": null, "moment_μB": 0.0, "atoms_near": "Cu -1.30 1.19 -1.95; Cu -1.34 2.39 0.12; Ta 1.65 -1.84 -1.30; Cu 0.89 0.56 -2.58; Ta -2.82 0.02 0.60; Ta -1.02 1.03 2.49; Ta 2.40 0.86 1.37; Ta -1.48 -1.73 -1.91; Ta 1.25 -1.74 2.07; Ta 1.19 2.81 -1.03; Cu 0.66 2.79 1.51; Ta 3.24 0.57 -1.19"}}}, {"hop": 2, "cell": 1, "between_sites_of": "Ta", "barrier_eV": {"r²SCAN": 0.41, "PBEsol": 0.31, "RPBE": 0.29}, "end_over_start_eV": {"r²SCAN": 0.11, "PBEsol": 0.06, "RPBE": 0.07}, "substitution_energy_eV": {"r²SCAN": 0.42, "PBEsol": 0.43, "RPBE": 0.5}, "binding_to_the_vacancy_eV": {"r²SCAN": 0.53, "PBEsol": 0.54, "RPBE": 0.51}, "activation_over_the_host's_own_atom_eV": {"r²SCAN": -0.75, "PBEsol": -0.81, "RPBE": -0.83}, "barrier_of_the_host's_own_atom_eV": {"r²SCAN": 0.62, "PBEsol": 0.58, "RPBE": 0.61}, "vacancy's_formation_energy_with_no_guest_eV": {"r²SCAN": 2.24, "PBEsol": 2.27, "RPBE": 2.0}, "log10_of_the_hop's_rate_per_s": {"100 °C": {"r²SCAN": 7.3, "PBEsol": 8.8, "RPBE": 9.0, "spread": 1.7}, "400 °C": {"r²SCAN": 10.1, "PBEsol": 10.9, "RPBE": 11.0, "spread": 0.9}}, "in_r²SCAN": {"with_no_vacancy": {"distance_from_the_site_Å": 0.1, "neighbours": {"Cu": {"count": 4, "shortest_Å": 2.67, "mean_Å": 2.75}, "Ta": {"count": 10, "shortest_Å": 2.7, "mean_Å": 3.07}}, "charge_e": -0.39, "volume_Å³": 19.8, "moment_μB": 0.0}, "at_the_start": {"neighbours": {"Cu": {"count": 4, "shortest_Å": 2.63, "mean_Å": 2.71}, "Ta": {"count": 9, "shortest_Å": 2.92, "mean_Å": 3.18}}, "charge_e": null, "moment_μB": 0.0, "atoms_near": "Cu 0.98 -1.95 1.47; Cu -0.12 -0.67 -2.60; Cu -0.96 -0.66 2.47; Cu -0.01 1.70 -2.21; Ta 1.48 2.51 0.23; Ta 1.91 -2.14 -1.07; Ta -2.91 0.62 0.79; Ta -2.49 0.51 -1.79; Ta -1.32 2.92 -0.11; Ta 1.55 0.37 2.79; Ta -0.68 2.08 2.36; Ta 2.54 0.75 -2.07; Ta 3.42 0.21 0.65"}, "at_the_top": {"neighbours": {"Cu": {"count": 4, "shortest_Å": 2.56, "mean_Å": 2.75}, "Ta": {"count": 4, "shortest_Å": 2.91, "mean_Å": 3.03}}, "charge_e": 0.07, "volume_Å³": 21.7, "moment_μB": 0.0, "atoms_near": "Cu 0.53 0.14 -2.50; Cu 1.64 -1.14 1.68; Cu -0.32 0.13 2.65; Ta -2.34 1.43 0.99; Ta -1.95 1.40 -1.66; Ta 2.55 -1.31 -0.84; Cu 0.62 2.41 -1.94; Ta 0.44 -3.28 0.20; Cu -0.49 -2.30 2.47; Cu -2.55 -0.84 2.32; Ta -3.36 -0.97 -0.69; Cu -1.68 -2.87 -1.32"}, "moving_most_across_the_top": "the guest", "at_the_end": {"neighbours": {"Cu": {"count": 6, "shortest_Å": 2.64, "mean_Å": 2.87}, "Ta": {"count": 6, "shortest_Å": 2.89, "mean_Å": 3.04}}, "charge_e": -0.07, "volume_Å³": 21.2, "moment_μB": 0.0}, "jump_Å": 1.91, "neighbours_left_behind": 7, "other_atoms_that_moved_over_1_Å": [], "band": [[0.0, 0.0], [0.2, 0.07], [0.6, 0.26], [1.0, 0.39], [1.3, 0.31], [1.7, 0.13], [1.9, 0.06]], "moved_with_spin": false, "rise_in_the_cell's_pressure_from_start_to_top_GPa": -0.01, "estimated_change_at_a_relaxed_volume_eV": {"barrier": 0.0}}}, {"hop": 3, "cell": 2, "between_sites_of": "Ta", "barrier_eV": {"r²SCAN": 0.13, "PBEsol": 0.11, "RPBE": 0.19}, "end_over_start_eV": {"r²SCAN": 0.0, "PBEsol": 0.02, "RPBE": 0.06}, "substitution_energy_eV": {"r²SCAN": -0.28, "PBEsol": -0.24, "RPBE": -0.15}, "binding_to_the_vacancy_eV": {"r²SCAN": 0.18, "PBEsol": 0.22, "RPBE": 0.22}, "activation_over_the_host's_own_atom_eV": {"r²SCAN": -0.26, "PBEsol": -0.29, "RPBE": -0.23}, "barrier_of_the_host's_own_atom_eV": {"r²SCAN": 0.22, "PBEsol": 0.18, "RPBE": 0.2}, "vacancy's_formation_energy_with_no_guest_eV": {"r²SCAN": 2.41, "PBEsol": 2.34, "RPBE": 2.19}, "log10_of_the_hop's_rate_per_s": {"100 °C": {"r²SCAN": 11.1, "PBEsol": 11.4, "RPBE": 10.3, "spread": 1.1}, "400 °C": {"r²SCAN": 12.1, "PBEsol": 12.3, "RPBE": 11.7, "spread": 0.6}}, "in_r²SCAN": {"with_no_vacancy": {"distance_from_the_site_Å": 0.1, "neighbours": {"Cu": {"count": 6, "shortest_Å": 2.5, "mean_Å": 2.78}, "Ta": {"count": 6, "shortest_Å": 2.83, "mean_Å": 2.94}}, "charge_e": -0.31, "volume_Å³": 19.7, "moment_μB": 0.0}, "at_the_start": {"neighbours": {"Cu": {"count": 5, "shortest_Å": 2.55, "mean_Å": 2.7}, "Ta": {"count": 5, "shortest_Å": 2.88, "mean_Å": 2.95}}, "charge_e": -0.12, "volume_Å³": 20.6, "moment_μB": 0.0, "atoms_near": "Cu 0.94 -1.39 1.92; Cu 0.90 1.13 2.17; Cu -1.87 1.79 -0.70; Cu 2.37 0.79 -1.33; Cu -1.40 1.87 1.63; Ta -0.32 -2.85 -0.26; Ta -1.99 -0.55 -2.01; Ta 0.75 2.89 -0.07; Ta 0.74 -1.36 -2.55; Ta 0.24 1.52 -2.61; Cu 3.13 -0.82 0.83; Cu 2.96 1.65 0.92"}, "at_the_top": {"neighbours": {"Cu": {"count": 4, "shortest_Å": 2.56, "mean_Å": 2.61}, "Ta": {"count": 7, "shortest_Å": 2.81, "mean_Å": 3.17}}, "charge_e": -0.05, "volume_Å³": 21.1, "moment_μB": 0.0, "atoms_near": "Cu 1.78 -1.22 1.38; Cu -1.07 2.03 -1.21; Cu -0.57 2.26 1.14; Cu 1.66 1.28 1.66; Ta -1.19 -0.37 -2.52; Ta 0.48 -2.74 -0.75; Ta -2.34 -1.92 -0.39; Ta -0.70 -2.37 1.98; Ta 1.54 2.99 -0.55; Ta -3.30 0.84 -0.20; Ta 1.52 -1.15 -2.91"}, "moving_most_across_the_top": "the guest", "at_the_end": {"neighbours": {"Cu": {"count": 4, "shortest_Å": 2.49, "mean_Å": 2.65}, "Ta": {"count": 7, "shortest_Å": 2.87, "mean_Å": 3.07}}, "charge_e": -0.07, "volume_Å³": 20.3, "moment_μB": 0.0}, "jump_Å": 1.88, "neighbours_left_behind": 4, "other_atoms_that_moved_over_1_Å": [], "band": [[0.0, 0.0], [0.2, 0.02], [0.8, 0.12], [0.9, 0.13], [1.1, 0.12], [1.6, -0.04], [1.9, -0.09]], "moved_with_spin": false, "rise_in_the_cell's_pressure_from_start_to_top_GPa": -0.09, "estimated_change_at_a_relaxed_volume_eV": {"barrier": 0.0}}}, {"hop": 4, "cell": 3, "between_sites_of": "Cu", "barrier_eV": {"r²SCAN": 1.05, "PBEsol": 0.97, "RPBE": 0.95}, "end_over_start_eV": {"r²SCAN": 0.36, "PBEsol": 0.32, "RPBE": 0.18}, "substitution_energy_eV": {"r²SCAN": 0.39, "PBEsol": 0.4, "RPBE": 0.47}, "binding_to_the_vacancy_eV": {"r²SCAN": 0.07, "PBEsol": 0.04, "RPBE": 0.07}, "activation_over_the_host's_own_atom_eV": {"r²SCAN": -0.15, "PBEsol": -0.16, "RPBE": -0.08}, "barrier_of_the_host's_own_atom_eV": {"r²SCAN": 1.14, "PBEsol": 1.1, "RPBE": 0.97}, "vacancy's_formation_energy_with_no_guest_eV": {"r²SCAN": 0.45, "PBEsol": 0.48, "RPBE": 0.47}, "log10_of_the_hop's_rate_per_s": {"100 °C": {"r²SCAN": -1.3, "PBEsol": -0.3, "RPBE": 0.0, "spread": 1.3}, "400 °C": {"r²SCAN": 5.3, "PBEsol": 5.8, "RPBE": 6.0, "spread": 0.7}}, "in_r²SCAN": {"with_no_vacancy": {"distance_from_the_site_Å": 0.4, "neighbours": {"Cu": {"count": 5, "shortest_Å": 2.52, "mean_Å": 2.69}, "Ta": {"count": 6, "shortest_Å": 2.75, "mean_Å": 2.94}}, "charge_e": -0.33, "volume_Å³": 19.0, "moment_μB": 0.0}, "at_the_start": {"neighbours": {"Cu": {"count": 5, "shortest_Å": 2.48, "mean_Å": 2.65}, "Ta": {"count": 6, "shortest_Å": 2.69, "mean_Å": 2.86}}, "charge_e": -0.5, "volume_Å³": 19.1, "moment_μB": 0.0, "atoms_near": "Cu -0.83 0.50 -2.28; Cu 1.33 1.47 1.64; Cu 1.35 2.07 -0.85; Cu -1.16 -2.22 0.96; Ta 1.71 -1.54 1.40; Ta -1.35 0.17 2.39; Ta 1.42 -1.01 -2.15; Ta -2.76 -0.09 -0.60; Ta -1.23 2.57 -0.25; Cu -1.09 -2.22 -1.52; Ta 3.27 0.28 -0.10; Cu 0.89 -0.20 3.41"}, "at_the_top": {"neighbours": {"Cu": {"count": 3, "shortest_Å": 2.45, "mean_Å": 2.52}, "Ta": {"count": 8, "shortest_Å": 2.74, "mean_Å": 3.13}}, "charge_e": -0.32, "volume_Å³": 20.6, "moment_μB": 0.0, "atoms_near": "Cu -1.67 -0.76 1.61; Cu -2.02 -0.73 -1.18; Cu -0.96 2.12 -1.31; Ta 1.25 0.26 2.43; Ta 1.34 1.30 -2.00; Ta 2.73 -0.77 -0.12; Ta 0.26 -2.88 1.15; Cu -0.62 0.04 -3.22; Ta 0.18 -2.63 -2.02; Ta -3.02 1.41 0.09; Ta -1.40 1.67 2.61; Ta 2.88 1.94 0.63"}, "moving_most_across_the_top": "the guest", "at_the_end": {"neighbours": {"Cu": {"count": 4, "shortest_Å": 2.47, "mean_Å": 2.76}, "Ta": {"count": 6, "shortest_Å": 2.77, "mean_Å": 2.85}}, "charge_e": -0.49, "volume_Å³": 20.7, "moment_μB": 0.0}, "jump_Å": 2.82, "neighbours_left_behind": 7, "other_atoms_that_moved_over_1_Å": [], "band": [[0.0, 0.0], [0.1, 0.23], [0.4, 0.55], [0.8, 0.66], [1.7], [2.2, 0.77], [2.5, 0.54], [2.8, 0.43]], "moved_with_spin": false, "rise_in_the_cell's_pressure_from_start_to_top_GPa": 0.26, "estimated_change_at_a_relaxed_volume_eV": {"barrier": 0.0}}}], "run_times": ["r²SCAN relaxations and elastic bands in our DFT code, for a hop into a vacancy, 3 runs (99 atoms): 32 to 36 s each on one H200.", "searches for lower electronic states, and single points in r²SCAN, PBEsol and RPBE, in our DFT code, 6 runs (99 to 100 atoms): 49 to 163 s each on one H200.", "a search for paths on the learned potential PET-MAD-S 1.6, 4 runs (99 atoms): 333 to 900 s each on 4 vCPUs (AMD EPYC).", "r²SCAN relaxations and elastic bands in our DFT code, for a hop into a vacancy, 4 runs (99 atoms): 507 to 929 s each on 16 vCPUs (AMD EPYC, Intel Xeon).", "searches for lower electronic states, and single points in r²SCAN, PBEsol and RPBE, in our DFT code, 8 runs (99 to 100 atoms): 1,161 to 8,773 s each on 16 vCPUs (AMD EPYC, AMD EPYC 9755, Intel Xeon).", "r²SCAN relaxations in our DFT code, of a guest on the host's site, 4 runs (100 atoms): 149 to 229 s each on 8 vCPUs (AMD EPYC).", "r²SCAN relaxations and elastic bands in our DFT code, for a hop into a vacancy (99 atoms): 32 s on one H100.", "r²SCAN relaxation of an element's crystal in our DFT code, 3 runs (1 to 2 atoms): 9 to 33 s each on 8 vCPUs (AMD EPYC).", "PBEsol relaxation of an element's crystal in our DFT code, 3 runs (1 to 2 atoms): 7 to 26 s each on 8 vCPUs (AMD EPYC).", "RPBE relaxation of an element's crystal in our DFT code, 3 runs (1 to 2 atoms): 8 to 28 s each on 8 vCPUs (AMD EPYC).", "searches for lower electronic states, and single points in r²SCAN, PBEsol and RPBE, in our DFT code (100 atoms): 58 s on one H100."]}